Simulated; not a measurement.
{"formula": "Cd2SeS", "space_group": "P3m1", "property": "point defect", "of": {"defect": "Nd on Cd's site", "site": ["Cd", "1a", 0, 0, 0]}, "method": {"name": "r²SCAN+rVV10 supercell at one k-point, searched from several starting structures in PBEsol, corrected for its size, and set against HSE06's band edges, with the 4f electrons of Nd held in the core, as many as Nd³⁺ has", "program": "VASP 6.6.1, with our DFT code for the band edges and the permittivity, and pydefect 0.10.1 for the correction", "known_error": "This sort of defect wasn't checked systematically, but donors' levels deeper than 0.1 eV were 0.4 eV from measured ones on average, and anion vacancies' 0.6 eV; any level at which the 4f shell of Nd gains or loses an electron is missing, and so is any charge that needs one; formation energies were 0.5 eV off for Schottky and Frenkel pairs, nearly all in halides, and a like calculation of neutral oxygen vacancies was 0.8 eV off."}, "notes": ["Charges from +1 to −1 were calculated, in a supercell of 48 atoms whose images lie 10.9 Å apart. There, at one mean-value k-point, away from Γ, VASP relaxed eleven defect structures with PBEsol, and then, with r²SCAN+rVV10, the best at each charge that the defect held. A relaxation stops, often at its first step in the second functional, once it is predicted to gain under 4 meV more in the first or 8 meV in the second, and that gain is counted. One that runs out of steps may have up to 50 meV left. The size correction (after Kumagai and Oba) uses a static permittivity of 9.1 to 9.6 by axis. Of two sites it is on the one that is lowest at a charge of +1, by 0.43 eV in PBEsol. Its other charges were started only there, and on another site its levels may differ.", "Only the nearest neighbours are listed, so longer bonds may be left out.", "The remaining notes are on the crystal's structure and ground state.", "The gap in r²SCAN+rVV10 is typically 20 to 30% too narrow, by our tests."], "caution": "Some of these results are doubtful; see the notes after them.", "values": {"host_band_gap_eV": 1.73, "stable_charges": [1, 0], "transition_levels": [{"charges": "+1/0", "above_valence_band_eV": 1.71, "below_conduction_band_eV": 0.02, "kind": "shallow donor"}], "formation_energy_with_fermi_level_at_valence_band_top_eV": {"+1": -0.43, "0": 1.28}, "formation_energy_with_fermi_level_in_mid_gap_eV": 0.43, "growth_for_these_energies": {"favours_the_defect": "most", "chemical_potentials_from_elements_at_0_K_eV": {"Nd": -3.69, "Cd": 0.0}, "in_equilibrium_with": ["the phases into which the crystal would decompose, in its place", "elemental Cd", "solid CdS from the Materials Project", "solid Nd₂S₃ from the Materials Project"]}}, "structure": {"cell": {"a": 4.227, "c": 6.896}, "sites": [["Cd", "1a", 0, 0, 0], ["Cd", "1b", "1/3", "2/3", 0.4787], ["Se", "1a", 0, 0, 0.6162], ["S", "1b", "1/3", "2/3", 0.111]], "relaxed_in": "r²SCAN+rVV10", "starting_structure": "a calculated one from the Materials Project"}, "ground_state": {"method": "r²SCAN+rVV10", "program": "our DFT code", "energy_above_hull_meV_per_atom": 7, "magnetic_order": "none"}, "notes_on_the_results": {"notes": ["Aligned by the mean electrostatic potential, HSE06's valence-band top lies 0.30 eV below r²SCAN+rVV10's, and its conduction-band bottom 0.25 eV above r²SCAN+rVV10's, whose gap is 1.18 eV with the supercell's settings. Unless it is said below, a deep level stays put while those edges move, so its depth changes by that edge's shift.", "The level (+1/0) is shallow: no deeper state of its electron was found by a search that began in PBEsol, and a hydrogen-like model with a calculated band mass of 0.14 free-electron masses binds it by roughly 0.022 eV.", "At a charge of +1, it has 3 S at 2.70 Å and 1 Se at 2.90 Å, where Cd had 3 S at 2.56 Å and 1 Se at 2.65 Å, and lies 0.5 Å off the site.", "These energies put the crystal 7 meV per atom above its competing phases of other formulas, which is within the functional's error, so it is taken as level with them, which narrows the chemical potentials' range or fixes them.", "The 4f electrons of Nd are held in the core, so any band edge, level or trapping that they would bring is left out. At a charge of −1 the extra electrons spread widely from each of the search's usual starting structures that settled in PBEsol, whose conduction band lies too low. So four distorted starting structures were relaxed again at a k-point where that band lies 0.76 eV higher. None gave a settled structure with those electrons localised in the gap. A DX centre isn't ruled out.", "With the Fermi level less than 0.43 eV above the valence-band top its energy is below zero, so it would form until it had pushed the Fermi level back."]}, "run_times": {"this_property": ["Our DFT code, r²SCAN single point, 2 runs (4 atoms): 7 s (144 k-points) and 11 s (450 k-points) on 4 vCPUs (AMD EPYC).", "Our DFT code, r²SCAN single point with band energies, 3 runs (4 atoms): from 7 s (144 k-points, bands at 3 k-points) to 11 s (240 k-points, bands at 4 k-points) on 4 vCPUs (AMD EPYC), summing to 28 s.", "Our DFT code, HSE06 single point (4 atoms, 196 k-points): 14 s on 16 vCPUs (AMD EPYC).", "Our DFT code, r²SCAN DFPT Γ-point phonons, permittivity and Born charges with their ground state (4 atoms, 243 k-points, further k-points of its own for the field's response): 39 s on 16 vCPUs (AMD EPYC).", "pydefect, finite-size charge corrections, 10 runs: 3 to 4 s each on 4 vCPUs (AMD EPYC), summing to 31 s.", "Its runs, timed or not, include those on the perfect crystal, and any on an element, but not those behind its hull of competing phases."]}}